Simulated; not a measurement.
{"formula": "HfO2", "crystal": "monoclinic HfO2", "space_group": "P2_1/c", "property": "how much a point defect lowers the lattice thermal conductivity", "of": {"defect": "Li on Hf's site", "site": "4e (0.2237, 0.0417, 0.2922)", "charge": -3, "unpaired_electrons": 0, "guest's_distance_from_that_site_in_r²SCAN_Å": 0.2, "masses_amu": {"Li": 6.9, "Hf": 178.5}, "1e20_per_cm3_as_percent_of_the_atoms": 0.11}, "series": ["Defects on Hf's site in monoclinic HfO2, at a charge of −3, as scatterers of heat", "Li on Hf's site in monoclinic HfO2, at each charge, as a scatterer of heat", "Li on Hf's site in different crystals, at a charge of −3, as a scatterer of heat"], "method": {"programs": "VASP 6.6.1 for the forces, phono3py 4.13 for three-phonon scattering and the Boltzmann equation, FourPhonon 1.3 for four-phonon scattering, and our own scripts for the sum over the three lowest branches, isotope scattering (by Tamura's formula), relaxations, force constants and T-matrix", "steps": ["The defect's spin and starting structure were taken from a separate search of ours in VASP, among several structures. By that search's energies in r²SCAN, set against HSE06's band edges, this is its stable charge for Fermi levels from 1.6 to 5.68 eV above the valence-band top, in a gap of 5.68 eV.", "It was relaxed in r²SCAN in supercells of 72 and 144 sites, and from r²SCAN's structure in HSE06 and in PBEsol in 72, each at that method's own lattice constants, in a uniform background charge. Its distances and stretching constants are given for the large supercell in r²SCAN, and for the small one in the other two.", "In each of those, force constants were calculated for the guest and its first neighbours, and for any far-moved or spin-bearing atoms and their neighbours, by moves of ±0.02 Å, with symmetry used for equivalent atoms. In r²SCAN's small supercell that was done for the nearest 14 atoms, out to about the second neighbours, and every method takes the outer ones' part from there. In r²SCAN's large supercell it was also done for 5 atoms at the ends of the bonds beyond those that the strain weakens most, and every method takes their part from there. HSE06 and PBEsol take the change from the small supercell to the large one from r²SCAN. Further out, to about 9 Å, the change in the force constants comes from the defect's strain and the pure crystal's third-order constants.", "Each phonon's rate of scattering is the T-matrix's, which holds to all orders for one defect in an endless crystal (after Mingo and others, 2010). It's averaged over the defect's orientations, multiplied by the concentration, and added to the phonon's other rates. A rate that is given for a frequency is a weighted mean over the phonons within about 12% of it, each scaled to it as the fourth power (or within about 20% and as the square, for the pure crystal's). So near a sharp resonance it can be far from the rate at that very frequency. Mass and bonds interfere, so their separate parts don't add up to the whole. A resonance here is a frequency at which one scattering channel's phase shift rises through an odd multiple of π/2, where that channel scatters as strongly as it can. It may be sharp or very broad, and is counted only if the shift goes on by at least 0.1π before it falls back. The shifts are found with the crystal's spectrum smoothed over about 0.2% of its highest frequency, so a resonance that needs a sharper feature of that spectrum, such as a flat band's edge, isn't counted. In 200 tests on coarser grids of frequencies and wavevectors, 96% gave the same result within 3%. In the others the lowest resonance moved by up to 60%, or was found on only one grid.", "The pure crystal was relaxed in each method, at 0 K and with no thermal expansion. HSE06's was relaxed in r²SCAN with the hybrid's change in the forces and stress added, as found in a supercell of 72 atoms.", "Its harmonic force constants come from moving each atom by ±0.02 Å, in r²SCAN in a supercell of 144 atoms. HSE06's and PBEsol's are those, plus the method's own difference from r²SCAN in 72 atoms. Each supercell has one k-point, away from Γ, and a cutoff of 420 eV. The dipoles' long-range part has VASP's Born charges in PBEsol, and the electronic permittivity in r²SCAN from our DFT code. It's multiplied by 1.03 in HSE06 and 0.92 in PBEsol, as fitted to their distant force constants.", "Its third- and fourth-order constants were fitted to the forces in small, randomly shaken supercells, in r²SCAN and in PBEsol. HSE06 has no fit of its own. It takes r²SCAN's, with the third order multiplied by 1.02, the ratio of the two methods' cubic forces in one shaken supercell.", "The conductivity is the lattice's alone, with three-phonon, four-phonon and natural isotope scattering, and is a mean over directions unless one is named. Relaxation times were summed over a mesh of 2,197 wavevectors, except in the three lowest branches, which our own script summed over 6,000 distinct ones that crowd towards Γ. There the three- and four-phonon rates are interpolated, with the three-phonon ones near Γ calculated on meshes two and four times as fine. For longer waves than were calculated, both are taken to fall as the square of the frequency. What the full solution of the Boltzmann equation adds to the relaxation times' result was taken from a mesh of 125 wavevectors, and the tunnelling between branches was added."], "known_error": "This method missed our pass mark against measurements at 300 K. For 11 impurities that give few free carriers, r²SCAN's added thermal resistivity is typically off by a factor of 1.6, either way, where the mark was 1.5. The worst three are off by 2.5 to 3, and the conductivity itself typically by 22%. Of 21 pairs of their samples that differ clearly, 15 are in the right order. A twelfth impurity gave no result. No oxide is in that check. It's much worse for dopants that give free carriers. For five in Si, 3C-SiC and GaN, the measured added resistivity is typically four times r²SCAN's, and can be far more, probably because the carriers' own scattering is left out. So these values aren't those of a crystal with that many free carriers. The change in the force constants is cut off beyond the nearest atoms, in every method alike. Against r²SCAN's own forces for a frozen sound wave, on ten dopants, that put the bonds' part of the scattering off by about 10% in the middle of the acoustic band, and by a typical factor of 1.5 (2.7 at worst) at the lowest frequencies tested, either way. Against published calculations of 12 defects, r²SCAN's added resistivity is within 40% for nine. For three shallow dopants it's about two to four times smaller than theirs, which we haven't explained."}, "results": {"r²SCAN": {"mean_conductivity_at_300_K_without_free_carriers_W_per_m_K": {"pure": 13.1, "1e17 per cm³": 13.1, "1e18 per cm³": 13.0, "1e19 per cm³": 12.5, "1e20 per cm³": 9.61, "1e21 per cm³": 4.54}, "defects_per_cm3_that_lower_it_by": {"a tenth": 2.6e+19, "half": 3.8e+20}, "with_1e20_defects_per_cm3": {"fall_at_300_K_percent": 27, "added_thermal_resistivity_at_300_K_m_K_per_kW": 28, "conductivity_at_300_K_with_part_of_the_scattering_W_per_m_K": {"the change of mass alone": 12.2, "the change of the bonds alone": 8.6}, "other_conductivities_W_per_m_K": {"along a, at 300 K": {"pure": 13.1, "with_defects": 9.54}, "along b, at 300 K": {"pure": 14.9, "with_defects": 10.9}, "across a and b, at 300 K": {"pure": 11.2, "with_defects": 8.38}, "at 200 K": {"pure": 21.7, "with_defects": 13.4}, "at 400 K": {"pure": 9.51, "with_defects": 7.62}, "at 600 K": {"pure": 6.32, "with_defects": 5.5}, "with boundaries that limit free paths to 20 nm, at 300 K": {"pure": 5.41, "with_defects": 4.35}, "with boundaries that limit free paths to 100 nm, at 300 K": {"pure": 8.42, "with_defects": 6.18}, "with boundaries that limit free paths to 1000 nm, at 300 K": {"pure": 11.4, "with_defects": 8.13}}, "below_which_half_of_the_heat_is_carried_by_relaxation_times_at_300_K": {"frequency_THz": {"pure": 2.3}, "free_path_nm": {"pure": 41}}, "mean_scattering_rates_of_phonons_at_300_K_per_ns": {"1.5 THz": {"by_the_defects": 13, "by_their_mass_alone": 0.91, "by_their_bonds_alone": 50, "in_the_pure_crystal": 40}, "2 THz": {"by_the_defects": 41, "by_their_mass_alone": 2.7, "by_their_bonds_alone": 65, "in_the_pure_crystal": 61}, "3 THz": {"by_the_defects": 98, "by_their_mass_alone": 14, "by_their_bonds_alone": 87, "in_the_pure_crystal": 120}, "4 THz": {"by_the_defects": 97, "by_their_mass_alone": 39, "by_their_bonds_alone": 86, "in_the_pure_crystal": 180}, "6 THz": {"by_the_defects": 120, "by_their_mass_alone": 53, "by_their_bonds_alone": 110, "in_the_pure_crystal": 330}, "8 THz": {"by_the_defects": 130, "by_their_mass_alone": 16, "by_their_bonds_alone": 110, "in_the_pure_crystal": 670}}}, "lowest_resonance": {"frequency_THz": 4.4}, "the_guest's_neighbours": [{"to": "1 O", "distance_Å": 1.94, "stretching_constant_eV_per_Å2": 1.5}, {"to": "1 O", "distance_Å": 2.03, "stretching_constant_eV_per_Å2": 0.4}, {"to": "1 O", "distance_Å": 2.17, "stretching_constant_eV_per_Å2": -0.5}, {"to": "1 O", "distance_Å": 2.3, "stretching_constant_eV_per_Å2": -1.0}, {"to": "1 O", "distance_Å": 2.4, "stretching_constant_eV_per_Å2": -1.1}, {"to": "1 O", "distance_Å": 2.5, "stretching_constant_eV_per_Å2": -1.0}, {"to": "1 O", "distance_Å": 2.57, "stretching_constant_eV_per_Å2": -0.9}], "Hf's_neighbours_in_the_pure_crystal": [{"to": "1 O", "distance_Å": 2.03, "stretching_constant_eV_per_Å2": 7.6}, {"to": "1 O", "distance_Å": 2.04, "stretching_constant_eV_per_Å2": 6.7}, {"to": "2 O", "distance_Å": 2.13, "stretching_constant_eV_per_Å2": 4.0}, {"to": "1 O", "distance_Å": 2.15, "stretching_constant_eV_per_Å2": 3.6}, {"to": "1 O", "distance_Å": 2.22, "stretching_constant_eV_per_Å2": 0.2}, {"to": "1 O", "distance_Å": 2.24, "stretching_constant_eV_per_Å2": 1.1}], "principal_stiffnesses_against_moving_that_atom_alone_eV_per_Å2": {"Li": [1.8, 2.6, 4.2], "Hf in the pure crystal": [23.6, 24.7, 25.1]}}, "HSE06": {"mean_conductivity_at_300_K_without_free_carriers_W_per_m_K": {"pure": 13.0, "1e17 per cm³": 13.0, "1e18 per cm³": 13.0, "1e19 per cm³": 12.5, "1e20 per cm³": 9.49, "1e21 per cm³": 4.46}, "defects_per_cm3_that_lower_it_by": {"a tenth": 2.5e+19, "half": 3.6e+20}, "with_1e20_defects_per_cm3": {"fall_at_300_K_percent": 27, "added_thermal_resistivity_at_300_K_m_K_per_kW": 29, "conductivity_at_300_K_with_part_of_the_scattering_W_per_m_K": {"the change of mass alone": 12.2, "the change of the bonds alone": 8.63}, "other_conductivities_W_per_m_K": {"along a, at 300 K": {"pure": 13.2, "with_defects": 9.49}, "along b, at 300 K": {"pure": 14.6, "with_defects": 10.6}, "across a and b, at 300 K": {"pure": 11.4, "with_defects": 8.41}, "at 200 K": {"pure": 21.7, "with_defects": 13.1}, "at 400 K": {"pure": 9.49, "with_defects": 7.54}, "at 600 K": {"pure": 6.31, "with_defects": 5.47}, "with boundaries that limit free paths to 20 nm, at 300 K": {"pure": 5.4, "with_defects": 4.33}, "with boundaries that limit free paths to 100 nm, at 300 K": {"pure": 8.4, "with_defects": 6.12}, "with boundaries that limit free paths to 1000 nm, at 300 K": {"pure": 11.3, "with_defects": 8.02}}, "below_which_half_of_the_heat_is_carried_by_relaxation_times_at_300_K": {"frequency_THz": {"pure": 2.3}, "free_path_nm": {"pure": 41}}, "mean_scattering_rates_of_phonons_at_300_K_per_ns": {"1.5 THz": {"by_the_defects": 15, "by_their_mass_alone": 0.88, "by_their_bonds_alone": 43, "in_the_pure_crystal": 40}, "2 THz": {"by_the_defects": 46, "by_their_mass_alone": 2.6, "by_their_bonds_alone": 65, "in_the_pure_crystal": 61}, "3 THz": {"by_the_defects": 99, "by_their_mass_alone": 14, "by_their_bonds_alone": 85, "in_the_pure_crystal": 120}, "4 THz": {"by_the_defects": 98, "by_their_mass_alone": 38, "by_their_bonds_alone": 84, "in_the_pure_crystal": 190}, "6 THz": {"by_the_defects": 120, "by_their_mass_alone": 53, "by_their_bonds_alone": 110, "in_the_pure_crystal": 330}, "8 THz": {"by_the_defects": 130, "by_their_mass_alone": 17, "by_their_bonds_alone": 110, "in_the_pure_crystal": 670}}}, "lowest_resonance": {"frequency_THz": 3.0}, "the_guest's_neighbours": [{"to": "1 O", "distance_Å": 1.92, "stretching_constant_eV_per_Å2": 1.5}, {"to": "1 O", "distance_Å": 2.0, "stretching_constant_eV_per_Å2": 0.5}, {"to": "1 O", "distance_Å": 2.13, "stretching_constant_eV_per_Å2": -0.5}, {"to": "1 O", "distance_Å": 2.33, "stretching_constant_eV_per_Å2": -1.1}, {"to": "1 O", "distance_Å": 2.44, "stretching_constant_eV_per_Å2": -1.1}, {"to": "1 O", "distance_Å": 2.51, "stretching_constant_eV_per_Å2": -1.0}, {"to": "1 O", "distance_Å": 2.6, "stretching_constant_eV_per_Å2": -0.9}], "Hf's_neighbours_in_the_pure_crystal": [{"to": "1 O", "distance_Å": 2.03, "stretching_constant_eV_per_Å2": 7.2}, {"to": "1 O", "distance_Å": 2.04, "stretching_constant_eV_per_Å2": 6.5}, {"to": "2 O", "distance_Å": 2.12, "stretching_constant_eV_per_Å2": 4.0}, {"to": "1 O", "distance_Å": 2.15, "stretching_constant_eV_per_Å2": 3.6}, {"to": "1 O", "distance_Å": 2.22, "stretching_constant_eV_per_Å2": -0.2}, {"to": "1 O", "distance_Å": 2.23, "stretching_constant_eV_per_Å2": 1.0}], "principal_stiffnesses_against_moving_that_atom_alone_eV_per_Å2": {"Li": [1.8, 2.6, 4.3], "Hf in the pure crystal": [24.0, 25.2, 25.5]}}, "PBEsol": {"mean_conductivity_at_300_K_without_free_carriers_W_per_m_K": {"pure": 13.2, "1e17 per cm³": 13.2, "1e18 per cm³": 13.2, "1e19 per cm³": 12.6, "1e20 per cm³": 9.59, "1e21 per cm³": 4.48}, "defects_per_cm3_that_lower_it_by": {"a tenth": 2.5e+19, "half": 3.6e+20}, "with_1e20_defects_per_cm3": {"fall_at_300_K_percent": 27, "added_thermal_resistivity_at_300_K_m_K_per_kW": 29, "conductivity_at_300_K_with_part_of_the_scattering_W_per_m_K": {"the change of mass alone": 12.3, "the change of the bonds alone": 8.58}, "other_conductivities_W_per_m_K": {"along a, at 300 K": {"pure": 13.0, "with_defects": 9.39}, "along b, at 300 K": {"pure": 15.4, "with_defects": 11.1}, "across a and b, at 300 K": {"pure": 11.3, "with_defects": 8.29}, "at 200 K": {"pure": 22.2, "with_defects": 13.4}, "at 400 K": {"pure": 9.56, "with_defects": 7.58}, "at 600 K": {"pure": 6.33, "with_defects": 5.48}, "with boundaries that limit free paths to 20 nm, at 300 K": {"pure": 5.37, "with_defects": 4.29}, "with boundaries that limit free paths to 100 nm, at 300 K": {"pure": 8.44, "with_defects": 6.12}, "with boundaries that limit free paths to 1000 nm, at 300 K": {"pure": 11.4, "with_defects": 8.06}}, "below_which_half_of_the_heat_is_carried_by_relaxation_times_at_300_K": {"frequency_THz": {"pure": 2.3}, "free_path_nm": {"pure": 42}}, "mean_scattering_rates_of_phonons_at_300_K_per_ns": {"1.5 THz": {"by_the_defects": 14, "by_their_mass_alone": 0.94, "by_their_bonds_alone": 57, "in_the_pure_crystal": 40}, "2 THz": {"by_the_defects": 44, "by_their_mass_alone": 2.8, "by_their_bonds_alone": 62, "in_the_pure_crystal": 60}, "3 THz": {"by_the_defects": 100, "by_their_mass_alone": 14, "by_their_bonds_alone": 89, "in_the_pure_crystal": 120}, "4 THz": {"by_the_defects": 99, "by_their_mass_alone": 39, "by_their_bonds_alone": 87, "in_the_pure_crystal": 180}, "6 THz": {"by_the_defects": 120, "by_their_mass_alone": 52, "by_their_bonds_alone": 110, "in_the_pure_crystal": 320}, "8 THz": {"by_the_defects": 130, "by_their_mass_alone": 15, "by_their_bonds_alone": 110, "in_the_pure_crystal": 670}}}, "lowest_resonance": {"frequency_THz": 4.4}, "the_guest's_neighbours": [{"to": "1 O", "distance_Å": 1.93, "stretching_constant_eV_per_Å2": 1.5}, {"to": "1 O", "distance_Å": 2.02, "stretching_constant_eV_per_Å2": 0.4}, {"to": "1 O", "distance_Å": 2.15, "stretching_constant_eV_per_Å2": -0.4}, {"to": "1 O", "distance_Å": 2.29, "stretching_constant_eV_per_Å2": -0.9}, {"to": "1 O", "distance_Å": 2.38, "stretching_constant_eV_per_Å2": -1.0}, {"to": "1 O", "distance_Å": 2.48, "stretching_constant_eV_per_Å2": -0.9}, {"to": "1 O", "distance_Å": 2.56, "stretching_constant_eV_per_Å2": -0.8}], "Hf's_neighbours_in_the_pure_crystal": [{"to": "1 O", "distance_Å": 2.03, "stretching_constant_eV_per_Å2": 7.2}, {"to": "1 O", "distance_Å": 2.04, "stretching_constant_eV_per_Å2": 6.7}, {"to": "2 O", "distance_Å": 2.13, "stretching_constant_eV_per_Å2": 4.1}, {"to": "1 O", "distance_Å": 2.15, "stretching_constant_eV_per_Å2": 3.5}, {"to": "1 O", "distance_Å": 2.22, "stretching_constant_eV_per_Å2": 0.3}, {"to": "1 O", "distance_Å": 2.22, "stretching_constant_eV_per_Å2": 1.7}], "principal_stiffnesses_against_moving_that_atom_alone_eV_per_Å2": {"Li": [1.7, 2.5, 4.0], "Hf in the pure crystal": [23.0, 24.4, 24.5]}}}, "agreement": "At 300 K, 1e20 of these defects per cm³ lower the mean conductivity by 27% in r²SCAN, 27% in HSE06 and 27% in PBEsol. So the methods agree closely on the added resistivity, whose largest value is 1.04 times the smallest. Beside that of the Hf that it replaces, the guest's mean stiffness is 88% lower in r²SCAN, 88% lower in HSE06 and 89% lower in PBEsol. In every method the change of the bonds alone scatters more than that of mass. The lowest resonance is at 4.4 THz in r²SCAN, 3.0 THz in HSE06 and 4.4 THz in PBEsol.", "structure": {"host": {"cell_in_Å": {"r²SCAN": {"a": 5.09, "b": 5.158, "c": 5.266, "β": 99.473}, "HSE06": {"a": 5.091, "b": 5.147, "c": 5.263, "β": 99.523}, "PBEsol": {"a": 5.075, "b": 5.156, "c": 5.243, "β": 99.625}}, "sites_in_r²SCAN": [["Hf", "4e", 0.2237, 0.0417, 0.2922], ["O", "4e", 0.0523, 0.7422, 0.5209], ["O", "4e", 0.4295, 0.1655, 0.6568]], "starting_structure": "a measured one from the Crystallography Open Database"}, "the_guest's_place_in_r²SCAN_as_fractions_of_the_cell": [0.262, 0.032, 0.298], "nearby_atoms_in_r²SCAN_in_Å_from_the_guest_with_x_along_a_and_y_in_the_plane_of_a_and_b": [["Li", 0.0, 0.0, 0.0], ["O", 1.62, -1.04, 0.24], ["O", 0.96, 1.63, -0.74], ["O", 0.53, 0.69, 1.98], ["O", -0.88, -1.47, -1.53], ["O", -1.35, -1.58, 1.19], ["O", -1.9, 1.25, 1.04], ["O", -1.45, 1.18, -1.77], ["Hf", 2.17, -0.37, 2.06], ["Hf", 0.24, 2.15, -2.56], ["Hf", -0.63, 2.16, 2.53], ["Hf", -2.35, -2.47, -0.47], ["Hf", -2.77, -0.36, 2.08]]}, "notes": {"on all the methods": ["These values are for this defect alone, spread at random, with no clusters or precipitates. The higher concentrations may be far more than the crystal can dissolve.", "A charged defect comes with free carriers or with other defects that balance its charge, and their own scattering is left out, as is any heat that carriers conduct. For a shallow dopant, the free carriers can scatter more than the dopant does.", "The charge's pull on the ions is included only within the supercell. In 16 tests in r²SCAN, carrying it on to 11 Å by Coulomb's law typically raised the added resistivity by about 10% (from −4 to +21%), so it's probably a little low here, unless other charges screen that pull. The rates at the lowest frequencies typically rose by half, and at most nearly threefold, while some others fell. In 56 more tests it moved the lowest resonance by over 10% in about a tenth, and at most by a factor of two.", "Spin–orbit coupling is left out.", "In r²SCAN, the added resistivity at 1e20 per cm³ changes by 0.84% without the finest mesh of wavevectors, by relaxation times, and by 8.8% if the second neighbours' own force constants come from the strain alone.", "One of the pure crystal's shear moduli can be found from its long waves in two ways, which elasticity requires to agree. As speeds of sound, they differ by 9% in r²SCAN, probably from errors in the supercell's most distant force constants. ", "The fit of r²SCAN's third-order constants leaves 9.4% of the cubic forces unexplained, against 3 to 6% in most of our crystals, so the pure crystal's scattering is less sure.", "The pure crystal's own force constants and scattering rates were calculated once beforehand, in 731 core-hours, which the runs below leave out.", "VASP prints its BRMIX warning once in a charged cell's first, rough run, since that starts from neutral atoms' density. That one is harmless."], "on r²SCAN": ["The guest is held so loosely that it would move by 0.20 Å (root mean square) along its softest direction at 300 K, against 0.09 Å in the pure crystal. Harmonic force constants describe that poorly, so these values are rough."], "on HSE06": ["The guest is held so loosely that it would move by 0.22 Å (root mean square) along its softest direction at 300 K, against 0.09 Å in the pure crystal. Harmonic force constants describe that poorly, so these values are rough."], "on PBEsol": ["The guest is held so loosely that it would move by 0.20 Å (root mean square) along its softest direction at 300 K, against 0.10 Å in the pure crystal. Harmonic force constants describe that poorly, so these values are rough."]}, "run_times": ["r²SCAN relaxation in VASP (72 atoms): 933 s on 16 vCPUs (AMD EPYC).", "r²SCAN force constants in VASP, 3 runs (72 atoms): 1,600 to 2,606 s each on 16 vCPUs (AMD EPYC).", "the change in the force constants, and the supercell's stability, 5 runs: 1 to 2 s each on 4 vCPUs (AMD EPYC, Intel Xeon).", "r²SCAN relaxation in VASP, 2 runs (144 atoms): 1,102 to 1,674 s each on 32 vCPUs (AMD EPYC).", "r²SCAN force constants in VASP, 7 runs (144 atoms): 1,073 to 3,965 s each on 32 vCPUs (AMD EPYC, Intel Xeon).", "the T-matrix, and the Boltzmann equation in phono3py, 3 runs: 187 to 239 s each on 16 vCPUs (AMD EPYC, Intel Xeon).", "the scattering's phase shifts, for any resonances, 3 runs: 70 to 94 s each on 16 vCPUs (AMD EPYC, Intel Xeon).", "HSE06 relaxation in VASP, 2 runs (72 atoms): 806 to 1,558 s each on 16 vCPUs (AMD EPYC).", "HSE06 force constants in VASP, 8 runs (72 atoms): 1,754 to 2,835 s each on 16 vCPUs (AMD EPYC, Intel Xeon).", "PBEsol relaxation in VASP (72 atoms): 260 s on 16 vCPUs (AMD EPYC).", "PBEsol force constants in VASP (72 atoms): 1,482 s on 16 vCPUs (Intel Xeon)."]}